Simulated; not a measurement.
{"formula": "Ba6Rh2AsI3", "space_group": "C2/m", "property": "Bader charges", "method": {"name": "r²SCAN+rVV10, with Bader's analysis of the density", "program": "our DFT code", "known_error": "In our tests on over 100 crystals, our DFT code's and VASP's mean charges of an element differed by 0.01 e in the median, and by about 0.3 e at most, in perchlorates, where our DFT code's match a calculation with all the electrons."}, "notes": ["A Bader charge is not an oxidation state: in a salt it's usually smaller, and in an alloy it also counts how the atoms share the space.", "Our own script averages the atoms' charges, and gives any maximum of the density on a bond between two like atoms of a non-metal or metalloid to those atoms.", "The values leave out spin–orbit coupling.", "The remaining notes are on the crystal's structure and ground state.", "In our tests on compounds of Rh, Ir, Pd, Pt or Au with oxygen or a halogen, the gap in r²SCAN+rVV10 was typically 30 to 50% narrower than HSE06's, which may itself be too wide."], "structure": {"cell": {"a": 8.019, "b": 13.888, "c": 8.698, "beta": 107.92}, "sites": [["Ba", "4i", 0.2796, 0, 0.804], ["Ba", "8j", 0.2381, 0.1725, 0.1973], ["Rh", "4g", 0, 0.333, 0], ["As", "2a", 0, 0, 0], ["I", "2d", 0, 0.5, 0.5], ["I", "4h", 0, 0.1636, 0.5]], "relaxed_in": "r²SCAN+rVV10", "starting_structure": "a calculated one from the Alexandria database"}, "values": {"mean_charges_e": {"Ba": 1.24, "Rh": -1.6, "As": -1.79, "I": -0.82}, "mean_basin_volumes_Å3": {"Ba": 29.9, "Rh": 39.2, "As": 44.7, "I": 52.9}}, "ground_state": {"method": "r²SCAN+rVV10", "program": "our DFT code", "energy_above_hull_meV_per_atom": 0, "magnetic_order": "none"}, "run_times": {"this_property": ["Our DFT code, r²SCAN+rVV10 single point with Bader charges (12 atoms, 100 k-points): 35 s on 16 vCPUs (Intel Xeon)."]}}